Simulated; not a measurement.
{"formula": "KNiPO4", "space_group": "R-3", "property": "band gap", "method": {"name": "HSE06, without phonons or spin–orbit coupling", "program": "dft", "known_error": "In our tests on 44 magnetic insulators of 3d metals, HSE06 missed the measured gap, mostly an edge of absorption, by 0.7 eV on average, and was usually too wide."}, "notes": ["HSE06's band edges were sought on its k-mesh, at points where the ground state's bands lie at or near their edges, and where its own levels pointed to a narrower gap. So a place that symmetry doesn't fix is usually taken from those bands, and is only rough.", "Excitations within a partly filled d shell can absorb light far below this gap.", "Coordinates of k are in the reciprocal axes of the conventional cell.", "The remaining notes are on the crystal's structure and ground state.", "r²SCAN+U can choose the wrong magnetic order, or give one to a crystal that really has none."], "values": {"band_gap_eV": 5.58, "gap_type": "direct", "valence_top_at": "near k = (0.33, 0.33, 0)", "conduction_bottom_at": "near k = (0.33, 0.33, 0)", "least_direct_gap_eV": 5.58, "sizes_of_the_largest_moments_within_atomic_spheres_μB": {"Ni": 1.74}}, "structure": {"cell": {"a": 4.841, "c": 28.029}, "sites": [["K", "6c", 0, 0, 0.2109], ["Ni", "6c", 0, 0, 0.3349], ["P", "6c", 0, 0, 0.061], ["O", "6c", 0, 0, 0.1154], ["O", "18f", 0.0056, 0.3071, 0.9572]], "relaxed_in": "r²SCAN+U (U = 2.4 eV on Ni)", "starting_structure": "a calculated one from the Open Quantum Materials Database"}, "ground_state": {"method": "r²SCAN+U", "program": "dft", "energy_above_hull_meV_per_atom": 0, "band_gap_eV": 4.31, "magnetic_order": "antiferromagnetic"}, "run_times": {"this_property": ["HSE06 single point with band energies (14 atoms, 32 k-points, bands at 2 k-points, spin-polarised): 97 s on 16 vCPUs (Intel Xeon)."]}}